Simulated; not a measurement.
{"formula": "SrMg6Zn6", "space_group": "Immm", "property": "orbital make-up of the electronic states", "method": {"name": "r²SCAN, with Löwdin's projections of the states", "program": "our DFT code", "known_error": "In our tests on 61 crystals, our DFT code and VASP agreed within 0.05 eV on a centre and 1 point on a share nine times in ten, but another choice of orbitals often changes a share by 10 to 60% of itself, and typically moves a centre by 0.1 eV, or by 0.3 for an early metal's d and 0.7 for a metal's p."}, "notes": ["Our DFT code projects the states on free atoms' orbitals, made orthogonal by Löwdin's method, and our own script averages over energy, so counts and shares are approximate.", "A shell's centre is the mean energy of the middle 80% of its filled states, over all its element's atoms, and its marks are the means around their 10% and 90% points. Its count includes its share of the bonds, so a formally empty shell has one too.", "In our tests against measurement (in arXiv:1505.05245 and arXiv:2007.11150), r²SCAN put the d states of Zn and Cd 1.6 to 3.2 eV too high.", "Energies are from the Fermi level, and states are counted down to −17 eV. A shell may have gaps between its marks, so its centre is a mean and needn't be a level. Weight in a distant band can pull a mark far out, and the centre too.", "Densities of states are of both spins, and are converged to about 5%, except beside narrow peaks and in dips. Those at the Fermi level are averaged over about 0.1 eV, so beside a steep edge they take in its tail.", "The empty d shell of Sr is projected on for the shares, and not for the counts.", "The d shell of Sr is wide enough to take in part of the neighbours' states, so its weight at the Fermi level can be too high."], "caution": "Some of these results are doubtful; see the notes after them.", "values": {"filled_shells": {"Zn 3d": {"electrons_per_atom": 10.0, "centre_eV": -7.53, "lower_mark_eV": -7.9, "upper_mark_eV": -7.2}}, "states_at_the_fermi_level_per_eV_per_atom": 0.31, "mean_states_per_eV_per_atom_in_ranges_from_the_fermi_level": {"−1.5 to 0 eV": 0.38, "−0.3 to 0 eV": 0.4, "0 to 0.3 eV": 0.29, "0 to 1.5 eV": 0.29}, "shares_at_the_fermi_level_percent": {"Sr 4d": 23, "Zn 3d": 1, "the rest": 76}, "states_at_the_fermi_level_per_eV_per_atom_of_its_element": {"Sr 4d": 0.94, "Zn 3d": 0.005}}, "structure": {"cell": {"a": 5.388, "b": 9.553, "c": 9.65}, "sites": [["Sr", "2a", 0, 0, 0], ["Mg", "4g", 0, 0.351, 0], ["Mg", "4h", 0, 0.2982, 0.5], ["Mg", "4i", 0, 0, 0.3477], ["Zn", "4j", 0.5, 0, 0.2251], ["Zn", "8k", 0.25, 0.25, 0.25]], "relaxed_in": "r²SCAN", "starting_structure": "a calculated one from the Alexandria database"}, "ground_state": {"method": "r²SCAN", "program": "our DFT code", "energy_above_hull_meV_per_atom": 11, "magnetic_order": "none"}, "notes_on_the_results": {"notes": ["Within 1.5 eV of the Fermi level the density of states, per eV and atom and averaged over about 0.1 eV, is highest (0.42) at −0.20 eV. Within 1.5 eV of the Fermi level it is lowest (0.27) at +0.45 eV.", "The rest of the states lies in shells that aren't named, such as most elements' outer s, or in no orbital, as between the atoms. At the Fermi level it is so large that the named shells are a poor description. Most metals' empty p shells aren't projected on, so their neighbours' counts and shares take in part of that weight."]}, "run_times": {"this_property": ["Our DFT code, r²SCAN single point with density of states, 2 runs (13 atoms, 8×8×8 k-mesh, 14×14×14 k-mesh for the density of states): 53 to 62 s each on 16 vCPUs (AMD EPYC).", "Of these, the runs added for the analysis of the shells (methods run: r²SCAN) used 17 vCPU-minutes.", "Of these, the runs added for the analysis of the Fermi level (methods run: r²SCAN) used 14 vCPU-minutes.", "A calculation may also rest on runs that weren't added for it."]}}